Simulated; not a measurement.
{"formula": "SrEu2I6", "space_group": "P-31m", "property": "magnetocrystalline anisotropy and orbital moments", "method": {"name": "r²SCAN with spin–orbit coupling, in the projected form, by second variation, and then self-consistently", "program": "dft", "known_error": "On insulators of Gd and Eu in our tests, the results that passed our checks missed the measured anisotropy by up to 0.4 meV for each such atom. r²SCAN has no unique form for spins that can tilt. On 60 random magnets with small cells, in the DFT code but with older PAW data and coarser k-meshes, the spin–orbit part in its multicollinear form, which we trust less, differed from the projected form's by a median of 21%, and had the other sign for 6."}, "notes": ["These values belong to the calculated collinear order, which may well not be the real one, and another order would have others.", "A half-filled f shell has next to no orbital moment, so its own anisotropy is small. In our tests on gadolinium and on compounds of it and of europium, the results that passed our checks missed the measured anisotropy by up to 0.4 meV for each such atom in insulators, in r²SCAN, and by up to 1.8 in metals, in PBEsol. Semilocal functionals put europium's filled f levels too high, so where they come near the Fermi level the miss can be larger. In our tests on its compounds they mostly came so near that no result passed them.", "The anisotropy is for 0 K, and includes the dipolar energy. We haven't tested the orbital moments against measurements.", "The remaining notes are on the crystal's structure and ground state.", "r²SCAN can make the volume of a compound of divalent Eu 5% too small.", "r²SCAN puts europium's filled 4f states too high, so the real gap may be much wider than r²SCAN's.", "With spin–orbit coupling a gap in r²SCAN+rVV10 is usually too narrow, so it needn't be nearer the real one than the gap without.", "r²SCAN+rVV10 can choose the wrong magnetic order, or give one to a crystal that really has none."], "caution": "Some of these results are doubtful; see the notes after them.", "structure": {"cell": {"a": 8.061, "c": 7.19}, "sites": [["Sr", "1a", 0, 0, 0], ["Eu", "2d", "1/3", "2/3", 0.5], ["I", "6k", 0.3431, 0, 0.2443]], "relaxed_in": "r²SCAN+rVV10", "starting_structure": "a calculated one from the Alexandria database"}, "values": {"anisotropy_constant_MJ_per_m3": 0.011, "anisotropy_energy_meV_per_magnetic_atom": 0.014, "easy_axis": "c", "direction_is_clear_of_the_known_error": false, "spin_magnetisation_T": 0.4, "orbital_moments_μB": {"spins along c": {"Eu": -0.003, "I": 0.003}, "spins along [1 −1 0]": {"Eu": -0.004, "I": 0.003}}}, "ground_state": {"method": "r²SCAN+rVV10", "program": "dft", "energy_above_hull_meV_per_atom": 37, "magnetic_order": "ferromagnetic", "kind_of_order_is_decided_in_this_method": false}, "notes_on_the_results": {"notes": ["Spin–orbit coupling is added to the collinear state by second variation, and then self-consistently. In r²SCAN the spin moments within atomic spheres are Eu 6.93 μB. Without spin–orbit coupling, and on a rough k-mesh, the gap is about 1.6 eV. With the coupling, the narrowest in the self-consistent runs is 1.10 eV.", "The easy axis comes out as c. Spins at right angles to it, along [1 −1 0], cost 0.0145 meV per magnetic atom more, so K = 0.0115 MJ/m³, to within about 0.0009 from the k-points and their smearing. K is less than semilocal functionals can miss by for half-filled f shells, so which direction is easier isn't settled.", "In meV per magnetic atom, the energy along [1 −1 0] less that along c is made of +0.059 from spin–orbit coupling in second variation, +0.002 from making it self-consistent and −0.047 from the dipolar fields between the atoms (without a sample's shape). Half the change in each element's spin–orbit energy is Sr −0.003, Eu +0.053, I +0.011. That splits what two elements cause together equally between them, and would add up to the first part if second order were exact.", "Orbital moments are means over a site's atoms, projected on orthogonalised (Löwdin) atomic orbitals, in second variation, and positive where parallel to the atom's spin.", "The anisotropy field 2|K|/M would be 0.071 T and the hardness 0.30, but no field, magnetic hardness or energy product is given as a value, since K's sign isn't settled.", "The dipolar part is summed over the spin density of the run without spin–orbit coupling. It leaves out each atom's field on itself, taking an atom to be all the points that lie nearest to it.", "In its projected form, r²SCAN sees the spin density only along the direction that is being tested, so a tilt of the spins away from that direction has no exchange field.", "The finest k-mesh has 288 points, with a smearing of 0.05 eV. The directions are compared by their free energies at that smearing. The PAW data and the cutoff, of 429 eV, are the defaults of the DFT code.", "The remaining notes are on the crystal's structure and ground state.", "The magnetic order is undecided, since the lowest states are too close to rank with confidence.", "The gap depends on the order: in r²SCAN+rVV10 and on the same k-points, another state, with opposed spins and no net moment, has a gap that is 0.11 eV wider."]}, "run_times": {"this_property": ["r²SCAN single point (9 atoms, 36 k-points, spin-polarised): 8 s on 16 vCPUs (Intel Xeon).", "NumPy and SciPy, dipolar sum over the spin density: 4 s on 16 vCPUs (Intel Xeon).", "r²SCAN single point with force-theorem magnetic anisotropy, continued from the converged state (9 atoms, 36 k-points, 288-point k-mesh for the non-self-consistent bands, spin-polarised): 40 s on 16 vCPUs (Intel Xeon).", "r²SCAN+SOC single point, 2 runs (9 atoms, 288 k-points, non-collinear): 53 s to 1.7 min each on 16 vCPUs (Intel Xeon).", "Together these used 55 vCPU-minutes."]}}